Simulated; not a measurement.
{"material": "Pd(001) on MgWO₄(010) (wolframite structure)", "family": "metal films on oxides and halides", "design": {"metal": "Pd(001)", "substrate": "MgWO4(010)"}, "interface": "Pd(001) on MgWO₄(010) (wolframite structure)", "metal_structure": "fcc", "model": "A clean film on a clean face, at 0 K. It is strained to a common cell with at least six of its atoms to a layer, and never to a smaller one or a multiple of that, even where the two lattices match, so it usually meets the face at many different sites. The work of adhesion is the work to part them, or twice the metal's surface energy if that is less. The contact angle follows from it by the Young–Dupré equation.", "method": "r²SCAN+rVV10 with PAW at 450 eV, in the DFT code. The learned potential PET-MAD searched for the face's reconstruction and the film's placing, and DFT relaxed the lowest that it found, with the ceramic's lower half held and the film's outer layers rigid. There is no dipole correction. Each material's crystal and surface energy, and an insulator's band edges, were calculated once beforehand, and aren't among this design's timed runs.", "check_against_measurements": {"summary": "The work of adhesion was compared with published wetting, mostly read at second hand (Harding 1970, Ogino 1973, Li 1992, Gladkikh 2015, and others). Nearly all is of liquid drops, whose works were divided by 0.78, the median ratio of the liquids' measured tensions to the calculated surface energies. On 46 pairs, changes were 0.73 J/m² off, against 0.84 for predicting none, but changes of substrate alone were no better than predicting none, and Fe, Co and Ni on silica came out about 1 J/m² too low. So the least change is supported only for a change of metal. A single contact angle, fitted to all pairs, does better, at 0.60. Pairs that reacted in the laboratory were left out, though some are allowed here, such as Ti on MgO. The angle was not scored, and the height and the barrier are unchecked. Three pairs that were found later, on Y₂O₃ and BaTiO₃, were missed by 0.4 to 0.6 J/m², and leave those figures nearly as they are. Only 16 of the listed crystals were compared, so the rest are unchecked, as are films of Sb, Bi and compounds.", "properties": {"work of adhesion": {"bar": "missed, with an error in a change of 0.73 J/m² where at most 0.45 was allowed, and 73% of signs right where 80% were needed", "least_change_taken_as_resolved": "0.8 J/m²"}}, "failed": {"a work of adhesion's change between two substrates": "an error in a change of 0.68 J/m², against a bar of 0.45 and 0.60 for predicting no change"}}, "warnings": ["There is no Hubbard U, and no spin unless the metal is a magnet, so electrons that pass to the oxide's cations are poorly described."], "work_of_adhesion_J_per_m2": 0.82, "work_to_part_J_per_m2": 0.82, "work_to_part_before_sides_relax_J_per_m2": 0.92, "work_to_part_by_PET_MAD_J_per_m2": 0.45, "given_back_as_sides_relax_J_per_m2": {"film": 0.03, "ceramic": 0.06}, "contact_angle_degrees": 127, "metal_surface_energy_J_per_m2": 2.1, "ceramic_surface_energy_mean_of_both_faces_J_per_m2": 0.84, "first_layer_above_highest_ceramic_atom_angstrom": 2.16, "first_layer_to_nearest_ceramic_atom": {"Pd–O": {"least_angstrom": 2.21, "mean_angstrom": 2.59, "film_atoms": 12, "film_atoms_near_the_least": 7, "near_means_within_angstrom": 0.35}, "Pd–Mg": {"least_angstrom": 2.72, "mean_angstrom": 3.22, "film_atoms": 12, "film_atoms_near_the_least": 7, "near_means_within_angstrom": 0.35}, "Pd–W": {"least_angstrom": 3.39, "mean_angstrom": 3.85, "film_atoms": 12, "film_atoms_near_the_least": 4, "near_means_within_angstrom": 0.35}}, "in_the_top_angstrom_of_a_cell_of_the_bare_face": "2 O and 1 Mg", "area_angstrom2": 91.7, "film_principal_strains": [0.0659, -0.0533], "angle_as_laid_between_film_shortest_in_plane_bond_and_face_shortest_repeat_degrees": 27.6, "k_mesh": [3, 3, 1], "electron_barrier_with_HSE06_edges_eV": 1.37, "ceramic_HSE06_gap_on_its_mesh_eV": 4.88, "barrier_range_over_the_middle_atoms_eV": 0.13, "barrier_definition": "The bulk's HSE06 conduction edge, lined up on the electrostatic potential at the slab's middle atoms, less the slab's r²SCAN+rVV10 Fermi level. The range is the span of those atoms' line-ups. That span is between single sites of a thin, relaxed slab, and isn't the mean's error. In 173 test designs the innermost atoms alone moved the mean by at most about 0.25 eV.", "bulk_HSE06_and_r2SCAN_edges_seconds_on_16_CPUs": 31, "crystals": ["MgWO₄ is indexed in P2/c, with a = 4.668 Å, b = 5.663 Å, c = 4.911 Å, β = 90.5°, as DFT relaxed it. It started from the Crystallography Open Database's entry 9013903, which PET-MAD relaxed first."], "structure_relaxed_by_PET_MAD": {"cell_angstrom": [[-9.821, 0.0, 0.0], [-4.834, -9.337, 0.0], [0.0, 0.0, 29.077]], "elements": ["O", "O", "O", "O", "O", "O", "O", "O", "Mg", "Mg", "Mg", "Mg", "W", "W", "W", "W", "O", "O", "O", "O", "O", "O", "O", "O", "O", "O", "O", "O", "O", "O", "O", "O", "W", "W", "W", "W", "Mg", "Mg", "Mg", "Mg", "O", "O", "O", "O", "O", "O", "O", "O", "O", "O", "O", "O", "O", "O", "O", "O", "Mg", "Mg", "Mg", "Mg", "W", "W", "W", "W", "O", "O", "O", "O", "O", "O", "O", "O", "O", "O", "O", "O", "O", "O", "O", "O", "W", "W", "W", "W", "Mg", "Mg", "Mg", "Mg", "O", "O", "O", "O", "O", "O", "O", "O", "Pd", "Pd", "Pd", "Pd", "Pd", "Pd", "Pd", "Pd", "Pd", "Pd", "Pd", "Pd", "Pd", "Pd", "Pd", "Pd", "Pd", "Pd", "Pd", "Pd", "Pd", "Pd", "Pd", "Pd", "Pd", "Pd", "Pd", "Pd", "Pd", "Pd", "Pd", "Pd", "Pd", "Pd", "Pd", "Pd", "Pd", "Pd", "Pd", "Pd", "Pd", "Pd", "Pd", "Pd", "Pd", "Pd", "Pd", "Pd"], "positions_angstrom": [[-6.975, -3.45, 5.506], [-2.065, -3.45, 5.506], [-6.937, -8.118, 5.506], [-11.848, -8.118, 5.506], [-5.238, -1.196, 5.5], [-10.149, -1.196, 5.5], [-5.2, -5.864, 5.5], [-10.111, -5.864, 5.5], [-8.542, -4.656, 6.029], [-3.632, -4.656, 6.029], [-8.504, -9.325, 6.029], [-13.414, -9.325, 6.029], [-6.108, -2.318, 6.571], [-11.018, -2.318, 6.571], [-6.07, -6.986, 6.571], [-10.98, -6.986, 6.571], [-9.509, -3.357, 7.076], [-4.599, -3.357, 7.076], [-9.471, -8.025, 7.076], [-4.56, -8.025, 7.076], [-7.623, -1.295, 7.076], [-2.712, -1.295, 7.076], [-7.585, -5.964, 7.076], [-12.495, -5.964, 7.076], [-5.192, -1.312, 8.261], [-10.103, -1.312, 8.261], [-5.154, -5.981, 8.261], [-10.065, -5.981, 8.261], [-7.042, -3.351, 8.265], [-2.131, -3.351, 8.265], [-7.003, -8.019, 8.265], [-11.914, -8.019, 8.265], [-8.571, -2.337, 8.715], [-3.661, -2.337, 8.715], [-8.533, -7.005, 8.715], [-13.444, -7.005, 8.715], [-6.1, -4.668, 9.537], [-11.011, -4.668, 9.537], [-1.228, 0.0, 9.537], [-6.138, 0.0, 9.537], [-7.842, -1.134, 9.818], [-2.931, -1.134, 9.818], [-7.804, -5.802, 9.818], [-12.714, -5.802, 9.818], [-9.307, -3.535, 9.818], [-4.396, -3.535, 9.818], [-9.269, -8.203, 9.818], [-4.358, -8.203, 9.818], [-6.859, -3.54, 11.21], [-1.937, -3.534, 11.208], [-6.82, -8.204, 11.212], [-11.725, -8.2, 11.196], [-5.389, -1.14, 11.2], [-10.292, -1.136, 11.214], [-5.353, -5.807, 11.209], [-10.254, -5.802, 11.209], [-8.556, -4.673, 11.468], [-3.645, -4.672, 11.445], [-3.684, -0.008, 11.459], [-8.591, -0.0, 11.462], [-6.112, -2.342, 12.3], [-1.211, -2.333, 12.308], [-6.082, -7.006, 12.308], [-11.001, -7.0, 12.299], [-9.49, -3.352, 12.777], [-4.574, -3.359, 12.734], [-9.462, -8.029, 12.76], [-4.547, -8.015, 12.762], [-7.652, -1.318, 12.766], [-2.747, -1.328, 12.763], [-7.623, -5.992, 12.78], [-12.539, -5.982, 12.74], [-5.195, -1.333, 13.952], [-10.109, -1.309, 13.976], [-5.163, -5.969, 13.975], [-10.063, -5.974, 13.966], [-7.051, -3.377, 13.974], [-2.125, -3.375, 13.972], [-7.013, -8.047, 13.972], [-11.925, -8.025, 13.94], [-8.568, -2.328, 14.404], [-3.671, -2.375, 14.413], [-8.552, -7.03, 14.402], [-3.618, -6.969, 14.409], [-6.145, -4.699, 15.122], [-10.966, -4.645, 15.111], [-1.231, -0.004, 15.101], [-6.149, -0.01, 15.019], [-7.736, -1.179, 15.518], [-2.871, -1.222, 15.543], [-7.73, -5.918, 15.564], [-12.563, -5.856, 15.499], [-9.38, -3.448, 15.567], [-4.514, -3.522, 15.485], [-9.404, -8.167, 15.513], [-4.432, -8.124, 15.529], [-18.447, -10.767, 17.703], [-16.008, -9.277, 17.848], [-13.594, -7.795, 17.708], [-19.629, -14.75, 17.783], [-17.206, -13.129, 17.767], [-14.833, -11.628, 17.721], [-12.253, -10.096, 17.664], [-19.743, -8.447, 17.646], [-17.146, -6.903, 17.694], [-15.967, -15.448, 17.694], [-13.513, -13.938, 17.697], [-20.879, -12.439, 17.737], [-20.278, -10.432, 19.656], [-17.89, -8.861, 19.685], [-15.412, -7.337, 19.708], [-21.505, -14.338, 19.695], [-19.051, -12.773, 19.699], [-16.611, -11.215, 19.705], [-14.124, -9.683, 19.692], [-11.716, -8.129, 19.643], [-9.294, -6.54, 19.648], [-17.786, -15.133, 19.693], [-15.356, -13.554, 19.69], [-12.907, -12.008, 19.669], [-18.45, -10.834, 21.631], [-16.008, -9.278, 21.631], [-13.565, -7.722, 21.631], [-19.646, -14.725, 21.631], [-17.204, -13.168, 21.631], [-14.761, -11.612, 21.631], [-12.319, -10.056, 21.631], [-19.697, -8.5, 21.631], [-17.255, -6.944, 21.631], [-15.957, -15.503, 21.631], [-13.514, -13.946, 21.631], [-20.893, -12.39, 21.631], [-20.295, -10.445, 23.577], [-17.853, -8.889, 23.577], [-15.41, -7.333, 23.577], [-21.491, -14.336, 23.577], [-19.048, -12.779, 23.577], [-16.606, -11.223, 23.577], [-14.163, -9.667, 23.577], [-11.721, -8.111, 23.577], [-9.278, -6.555, 23.577], [-17.802, -15.114, 23.577], [-15.359, -13.558, 23.577], [-12.917, -12.001, 23.577]]}, "structure_relaxed_by_DFT": {"cell_angstrom": [[-9.821, 0.0, 0.0], [-4.834, -9.337, 0.0], [0.0, 0.0, 29.077]], "elements": ["O", "O", "O", "O", "O", "O", "O", "O", "Mg", "Mg", "Mg", "Mg", "W", "W", "W", "W", "O", "O", "O", "O", "O", "O", "O", "O", "O", "O", "O", "O", "O", "O", "O", "O", "W", "W", "W", "W", "Mg", "Mg", "Mg", "Mg", "O", "O", "O", "O", "O", "O", "O", "O", "O", "O", "O", "O", "O", "O", "O", "O", "Mg", "Mg", "Mg", "Mg", "W", "W", "W", "W", "O", "O", "O", "O", "O", "O", "O", "O", "O", "O", "O", "O", "O", "O", "O", "O", "W", "W", "W", "W", "Mg", "Mg", "Mg", "Mg", "O", "O", "O", "O", "O", "O", "O", "O", "Pd", "Pd", "Pd", "Pd", "Pd", "Pd", "Pd", "Pd", "Pd", "Pd", "Pd", "Pd", "Pd", "Pd", "Pd", "Pd", "Pd", "Pd", "Pd", "Pd", "Pd", "Pd", "Pd", "Pd", "Pd", "Pd", "Pd", "Pd", "Pd", "Pd", "Pd", "Pd", "Pd", "Pd", "Pd", "Pd", "Pd", "Pd", "Pd", "Pd", "Pd", "Pd", "Pd", "Pd", "Pd", "Pd", "Pd", "Pd"], "positions_angstrom": [[-6.975, -3.45, 5.506], [-2.065, -3.45, 5.506], [-6.937, -8.118, 5.506], [-11.848, -8.118, 5.506], [-5.238, -1.196, 5.5], [-10.149, -1.196, 5.5], [-5.2, -5.864, 5.5], [-10.111, -5.864, 5.5], [-8.542, -4.656, 6.029], [-3.632, -4.656, 6.029], [-8.504, -9.325, 6.029], [-13.414, -9.325, 6.029], [-6.108, -2.318, 6.571], [-11.018, -2.318, 6.571], [-6.07, -6.986, 6.571], [-10.98, -6.986, 6.571], [-9.509, -3.357, 7.076], [-4.599, -3.357, 7.076], [-9.471, -8.025, 7.076], [-4.56, -8.025, 7.076], [-7.623, -1.295, 7.076], [-2.712, -1.295, 7.076], [-7.585, -5.964, 7.076], [-12.495, -5.964, 7.076], [-5.192, -1.312, 8.261], [-10.103, -1.312, 8.261], [-5.154, -5.981, 8.261], [-10.065, -5.981, 8.261], [-7.042, -3.351, 8.265], [-2.131, -3.351, 8.265], [-7.003, -8.019, 8.265], [-11.914, -8.019, 8.265], [-8.571, -2.337, 8.715], [-3.661, -2.337, 8.715], [-8.533, -7.005, 8.715], [-13.444, -7.005, 8.715], [-6.1, -4.668, 9.537], [-11.011, -4.668, 9.537], [-1.228, 0.0, 9.537], [-6.138, 0.0, 9.537], [-7.842, -1.134, 9.818], [-2.931, -1.134, 9.818], [-7.804, -5.802, 9.818], [-12.714, -5.802, 9.818], [-9.307, -3.535, 9.818], [-4.396, -3.535, 9.818], [-9.269, -8.203, 9.818], [-4.358, -8.203, 9.818], [-6.858, -3.54, 11.2], [-1.936, -3.534, 11.198], [-6.818, -8.204, 11.202], [-11.722, -8.2, 11.189], [-5.389, -1.141, 11.191], [-10.291, -1.136, 11.202], [-5.353, -5.807, 11.198], [-10.254, -5.804, 11.197], [-8.554, -4.673, 11.488], [-3.644, -4.671, 11.465], [-3.684, -0.007, 11.479], [-8.59, -0.0, 11.483], [-6.113, -2.342, 12.301], [-1.208, -2.334, 12.306], [-6.082, -7.006, 12.307], [-10.996, -7.001, 12.3], [-9.485, -3.352, 12.757], [-4.57, -3.355, 12.72], [-9.457, -8.028, 12.744], [-4.542, -8.014, 12.743], [-7.654, -1.321, 12.748], [-2.748, -1.327, 12.742], [-7.626, -5.996, 12.758], [-12.539, -5.986, 12.724], [-5.2, -1.325, 13.937], [-10.108, -1.305, 13.957], [-5.168, -5.969, 13.956], [-10.068, -5.972, 13.948], [-7.042, -3.379, 13.956], [-2.116, -3.37, 13.952], [-7.006, -8.048, 13.956], [-11.916, -8.026, 13.928], [-8.567, -2.334, 14.394], [-3.667, -2.366, 14.397], [-8.548, -7.028, 14.394], [-3.618, -6.975, 14.394], [-6.128, -4.692, 15.149], [-10.98, -4.652, 15.129], [-1.227, -0.007, 15.123], [-6.147, -0.009, 15.044], [-7.74, -1.182, 15.495], [-2.874, -1.207, 15.51], [-7.736, -5.896, 15.533], [-12.585, -5.843, 15.47], [-9.379, -3.462, 15.538], [-4.491, -3.525, 15.459], [-9.392, -8.164, 15.498], [-4.423, -8.136, 15.498], [-18.455, -10.784, 17.678], [-16.01, -9.275, 17.837], [-13.612, -7.777, 17.687], [-19.638, -14.735, 17.747], [-17.199, -13.132, 17.723], [-14.857, -11.631, 17.68], [-12.271, -10.074, 17.642], [-19.76, -8.473, 17.63], [-17.108, -6.885, 17.653], [-15.96, -15.453, 17.681], [-13.516, -13.938, 17.645], [-20.894, -12.429, 17.711], [-20.288, -10.432, 19.612], [-17.896, -8.862, 19.628], [-15.412, -7.329, 19.662], [-21.511, -14.333, 19.638], [-19.05, -12.766, 19.636], [-16.616, -11.217, 19.652], [-14.126, -9.678, 19.64], [-11.725, -8.116, 19.601], [-9.276, -6.536, 19.588], [-17.793, -15.12, 19.634], [-15.352, -13.552, 19.631], [-12.923, -12.006, 19.611], [-18.453, -10.83, 21.542], [-16.01, -9.274, 21.542], [-13.568, -7.718, 21.542], [-19.648, -14.72, 21.542], [-17.206, -13.164, 21.542], [-14.763, -11.608, 21.542], [-12.321, -10.052, 21.542], [-19.699, -8.496, 21.542], [-17.257, -6.94, 21.542], [-15.959, -15.498, 21.542], [-13.517, -13.942, 21.542], [-20.895, -12.386, 21.542], [-20.297, -10.441, 23.488], [-17.855, -8.885, 23.488], [-15.412, -7.329, 23.488], [-21.493, -14.331, 23.488], [-19.05, -12.775, 23.488], [-16.608, -11.219, 23.488], [-14.165, -9.663, 23.488], [-11.723, -8.107, 23.488], [-9.28, -6.551, 23.488], [-17.804, -15.109, 23.488], [-15.361, -13.553, 23.488], [-12.919, -11.997, 23.488]]}, "run_times": ["search of a film's placings with PET-MAD (144 atoms): 113 s on 16 vCPUs (AMD EPYC).", "r²SCAN+rVV10 relaxation of a slab, 5 runs (48 to 144 atoms): 49 to 434 s each on 16 vCPUs (AMD EPYC).", "r²SCAN+rVV10 levels of a slab (144 atoms): 142 s on 16 vCPUs (AMD EPYC)."]}